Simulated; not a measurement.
{"formula": "SiC", "space_group": "R3m", "property": "effective masses", "method": {"name": "r²SCAN without spin–orbit coupling or phonons, as the bare bands' conductivity masses, averaged over each edge's carriers at 300 K", "program": "Our DFT code and BoltzTraP2 26.3.1", "known_error": "In our tests against HSE06 with spin–orbit coupling, r²SCAN's mean masses were 8% off for the electrons of 12 semiconductors and 13% off for the holes of nine, which were mostly too light."}, "notes": ["A carrier's mass is the harmonic mean over directions.", "The distance to the next band is the least at one k-point, among the states within 0.1 eV of the edge.", "Coordinates of k are in the reciprocal axes of the conventional cell.", "The remaining notes are on the crystal's structure and ground state.", "The gap in r²SCAN is typically 20 to 30% too narrow, by our tests."], "caution": "The crystal's structure or ground state is in some doubt; see the notes after the results.", "structure": {"cell": {"a": 3.078, "c": 128.457}, "sites": [["Si", "3a", 0, 0, 0], ["Si", "3a", 0, 0, 0.0392], ["Si", "3a", 0, 0, 0.0784], ["Si", "3a", 0, 0, 0.1177], ["Si", "3a", 0, 0, 0.1569], ["Si", "3a", 0, 0, 0.1961], ["Si", "3a", 0, 0, 0.2353], ["Si", "3a", 0, 0, 0.2745], ["Si", "3a", 0, 0, 0.3138], ["Si", "3a", 0, 0, 0.3922], ["Si", "3a", 0, 0, 0.4706], ["Si", "3a", 0, 0, 0.549], ["Si", "3a", 0, 0, 0.6275], ["Si", "3a", 0, 0, 0.6863], ["Si", "3a", 0, 0, 0.7647], ["Si", "3a", 0, 0, 0.8432], ["Si", "3a", 0, 0, 0.9216], ["C", "3a", 0, 0, 0.0147], ["C", "3a", 0, 0, 0.0539], ["C", "3a", 0, 0, 0.0931], ["C", "3a", 0, 0, 0.1324], ["C", "3a", 0, 0, 0.1716], ["C", "3a", 0, 0, 0.2108], ["C", "3a", 0, 0, 0.25], ["C", "3a", 0, 0, 0.2892], ["C", "3a", 0, 0, 0.3285], ["C", "3a", 0, 0, 0.4069], ["C", "3a", 0, 0, 0.4854], ["C", "3a", 0, 0, 0.5638], ["C", "3a", 0, 0, 0.6422], ["C", "3a", 0, 0, 0.701], ["C", "3a", 0, 0, 0.7795], ["C", "3a", 0, 0, 0.8579], ["C", "3a", 0, 0, 0.9363]], "relaxed_in": "r²SCAN", "starting_structure": "a measured one from the Crystallography Open Database"}, "values": {"electron_mass_mₑ": 0.51, "electron_masses_by_direction_mₑ": {"in the ab plane": 0.34, "along c": 37}, "electron_density_of_states_mass_mₑ": 1.0, "effective_density_of_conduction_states_at_300_K_per_cm3": 2.6e+19, "conduction_bottom_at": "zone-boundary point k = (0, 0.5, 1)", "distance_to_the_next_conduction_band_eV": 0.23, "hole_mass_mₑ": 1.6, "hole_masses_by_direction_mₑ": {"in the ab plane": 1.2, "along c": 3.5}, "hole_density_of_states_mass_mₑ": 2.2, "effective_density_of_valence_states_at_300_K_per_cm3": 8.4e+19, "valence_top_at": "Γ", "distance_to_the_next_valence_band_eV": 0.0}, "measured": ["Measured on SiC (alpha, wurtzite, P63mc): electron mass 0.6 m_e (300 K).", "Measured on SiC (6H, P63mc): electron mass 0.42 m_e (in the basal plane).", "Measured on SiC (4H): electron mass 0.33 m_e (along c, M-L direction).", "Measured on SiC (α, wurtzite, P63mc): electron mass 0.6 m_e.", "Measured on SiC (4H, P63mc): electron mass 0.42 m_e (in the basal plane, 300 K, average perpendicular to c).", "Measured on SiC (4H, P63mc): electron mass 0.33 m_e (along c, optically detected cyclotron resonance).", "Measured on SiC (6H, P63mc): electron mass 0.61 m_e.", "Measured on SiC (4H, P63mc): electron mass 0.42 m_e (in the basal plane, 298 K).", "Measured on SiC (4H, P63mc): electron mass 0.32 m_e (along c).", "Measured on SiC (α, P63mc): hole mass 1 m_e (weighted average).", "Measured on SiC (4H, P63mc): hole mass 0.66 m_e (in the basal plane, uppermost valence band, optically detected cyclotron resonance).", "Measured on SiC (4H, P63mc): hole mass 1.75 m_e (along c).", "Measured on SiC (6H, P63mc): hole mass 1 m_e.", "Measured on SiC (4H, P63mc): hole mass 0.66 m_e (in the basal plane, 298 K).", "Measured on SiC (4H, P63mc): hole mass 1.75 m_e (along c, uppermost valence band, optically detected cyclotron resonance).", "Measured on SiC (4H, P63mc): hole mass 1 m_e (300 K).", "Measured on SiC (4H, P63mc): hole mass 0.66 m_e (in the basal plane).", "Measured on SiC (4H, P63mc): hole mass 1.75 m_e (along c, 298 K)."], "ground_state": {"method": "r²SCAN", "program": "our DFT code", "energy_above_hull_meV_per_atom": 0, "magnetic_order": "none"}, "notes_on_the_results": {"notes": ["Two bands meet at the valence top.", "The remaining notes are on the crystal's structure and ground state.", "Another structure of this formula is level with the crystal within the error of its estimate. The estimate rests on a stored DFT result in VASP's r²SCAN, shifted by a fit to the scale of our DFT code's r²SCAN. Only the shift depends on a structure that a learned potential relaxed."]}, "run_times": {"this_property": ["Our DFT code, r²SCAN single point with band energies, 6 runs (34 atoms, 64 k-points): from 8 s (bands at 21 k-points) to 64 s (bands at 320 k-points) on 16 vCPUs (AMD EPYC), summing to 3.3 min.", "BoltzTraP2, band interpolation and Boltzmann transport (34 atoms, 23 bands, 283 irreducible k-points): 18 s on 4 vCPUs (Intel Xeon).", "Together these used 54 vCPU-minutes."]}}